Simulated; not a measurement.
{"formula": "ZnInGaO4", "space_group": "R3m", "property": "a dopant's or impurity's charge states, levels and formation energy", "of": {"defect": "Pb on Zn's site"}, "series": ["Guests on Zn's site in ZnInGaO4 (R3m)", "Pb on Zn's site in different crystals"], "results": {"r²SCAN": {"method": {"name": "r²SCAN supercell at one k-point, searched from several starting structures in PBEsol, corrected for its size, and set against HSE06's band edges, with the energies of the states that are stable or nearly so from a larger supercell of 175 atoms", "program": "VASP 6.6.1 for the supercells and the alignment of the band edges, and our DFT code for the host's permittivities, gap in HSE06 and competing phases, with our own scripts for the search, the relaxations and the size correction", "known_error": "As it's run here, against 16 measured levels of s and p elements on a site (12 in Si or Ge), this method was 0.09 eV off on average, or 7% of the gap (34% at worst), where guessing mid-gap is 31% off. That passed our mark. It gave no value for 2 more. The tests of the method as it's run here weren't blind: the calculation, and our rules for which values count, were refined after results on those cases had been seen, though nothing was fitted to them. Formation energies were checked only for 8 interstitial 3d metals in Si, and were 0.43 eV (16%) from measured ones on average, and mostly too low.", "formation_energies": "They are VASP's, all lowered by 0.14 eV, which is our DFT code's difference from it on single points at a charge of +2, each with its own elements. That is because VASP's PAW files here are lighter."}, "values": {"host_band_gap_in_HSE06_eV": 3.03, "stable_charges": [2, 1, 0], "further_charges_may_be_stable": true, "transition_levels": [{"charges": "+2/+1", "above_valence_band_eV": 1.91, "below_conduction_band_eV": 1.12}, {"charges": "+1/0", "above_valence_band_eV": 2.2, "below_conduction_band_eV": 0.83}], "formation_energy_with_fermi_level_at_valence_band_top_eV": {"+2": -2.58, "+1": -0.67, "0": 1.53}, "formation_energy_with_fermi_level_in_mid_gap_eV": 0.45, "growth_for_these_energies": {"favours_the_defect": "most", "chemical_potentials_from_elements_at_0_K_eV": {"Pb": 0.0, "Zn": -0.79}, "in_equilibrium_with": ["the phases into which the crystal would decompose, in its place", "solid PbO from the Materials Project", "solid ZnO from the Materials Project"]}, "unpaired_electrons": {"+2": 0, "+1": 1, "0": 0}, "capture_of_a_carrier": {"charge_before": 1, "captures": "hole", "zero_phonon_line_eV": 1.91, "relaxation_energy_eV": 0.84, "mean_phonon_energy_meV": 59, "huang_rhys_factor": 14.2, "classical_barrier_to_nonradiative_capture_eV": 0.34, "emission_peak_if_radiative_eV": 1.07, "emission_width_at_300_K_eV": 0.58}}, "bader_charges": {"method": "Bader's partition of r²SCAN's density in our DFT code, on VASP's structures and spins, in units of e. They are usually much smaller than formal charges.", "by_the_cell's_charge": {"+2": {"guest": 2.08, "atom_that_it_replaces": 1.32, "nearest_neighbours": [{"element": "O", "count": 5, "mean_charge": -1.22, "in_the_perfect_crystal": -1.31}]}, "+1": {"guest": 1.68, "atom_that_it_replaces": 1.32, "nearest_neighbours": [{"element": "O", "count": 5, "mean_charge": -1.25, "in_the_perfect_crystal": -1.31}]}, "0": {"guest": 1.38, "atom_that_it_replaces": 1.32, "nearest_neighbours": [{"element": "O", "count": 5, "mean_charge": -1.3, "in_the_perfect_crystal": -1.31}]}}}, "second_code": {"method": "Our DFT code repeated the stable states in r²SCAN as single points on VASP's structures and spins, with its own PAW files and its own energies of the elements. It then searched each for a lower electronic state, with the spin free and the atoms held. The structures, the band edges, any change in a larger supercell and any hydrogen-like estimate are taken from the first calculation, so those aren't checked.", "levels_above_valence_band": {"(+2/+1)": {"VASP_eV": 1.91, "dft_eV": 1.97, "difference_as_percent_of_the_gap": 1.9}, "(+1/0)": {"VASP_eV": 2.2, "dft_eV": 2.22, "difference_as_percent_of_the_gap": 0.8}}, "formation_energy_from_the_elements_in_mid_gap": {"VASP_eV": 1.38, "dft_eV": 1.24, "difference_as_percent": -10.0}, "search_by_charge": {"+2": "It found no state more than 0.05 eV lower.", "+1": "It found no state more than 0.05 eV lower.", "0": "It found no state more than 0.05 eV lower."}}, "g0w0": {"method": "Our DFT code ran G₀W₀ from r²SCAN, without spin–orbit coupling, on the host's own cell, with a k-mesh of 9×9×3, and on the defect's closed shells, with the supercell's 63 sites and one k-point. A closed shell's quasiparticle gives the level with the atoms held, and our own code corrects that for the cell's size, taking its charge as a point. VASP's energy of the relaxation that follows is added where an electron leaves, and subtracted where one arrives. A level that takes several electrons at once is the mean of its steps. These levels weren't converged in the cell's size or checked against measurements, and a d or f level can depend strongly on the functional from which G₀W₀ starts.", "host's_gap_eV": 3.63, "levels": {"(+2/+1)": {"r²SCAN's_level_as_percent_of_HSE06's_gap": 63, "G₀W₀'s_level_above_its_valence_band_eV": 2.31, "as_percent_of_its_gap": 63, "steps": [{"from_charge": 2, "to_charge": 1, "G₀W₀'s_level_with_the_atoms_held_eV": 3.1, "r²SCAN's_relaxation_energy_eV": 0.8, "change_in_a_larger_supercell_eV": 0.01}]}, "(+1/0)": {"r²SCAN's_level_as_percent_of_HSE06's_gap": 73, "G₀W₀'s_level_above_its_valence_band_eV": 2.57, "as_percent_of_its_gap": 71, "steps": [{"from_charge": 0, "to_charge": 1, "G₀W₀'s_level_with_the_atoms_held_eV": 1.81, "r²SCAN's_relaxation_energy_eV": 0.8, "change_in_a_larger_supercell_eV": -0.04}]}}}}, "HSE06": {"method": {"name": "HSE06 supercell at one k-point, with the atoms relaxed from where r²SCAN left them after a search in PBEsol, and corrected for its size, with r²SCAN's changes of energy in a larger supercell of 175 atoms", "program": "Our DFT code, after the semilocal runs in VASP 6.6.1, with our own scripts for the search, the relaxations and the size correction", "known_error": "As it's run here, against 18 measured levels of s and p elements on a site (13 in Si or Ge), this method was 0.08 eV off on average, or 9% of the gap (36% at worst), and mostly too high, where guessing mid-gap is 32% off. That passed our mark. The tests of the method as it's run here weren't blind: the calculation, and our rules for which values count, were refined after results on those cases had been seen, though nothing was fitted to them."}, "values": {"host_band_gap_eV": 3.06, "stable_charges": [2, 1, 0], "further_charges_may_be_stable": true, "transition_levels": [{"charges": "+2/+1", "above_valence_band_eV": 2.05, "below_conduction_band_eV": 1.0}, {"charges": "+1/0", "above_valence_band_eV": 2.23, "below_conduction_band_eV": 0.83}], "capture_of_a_carrier": {"charge_before": 1, "captures": "hole", "zero_phonon_line_eV": 2.05, "relaxation_energy_eV": 1.02, "mean_phonon_energy_meV": 63, "huang_rhys_factor": 16.0, "classical_barrier_to_nonradiative_capture_eV": 0.27, "emission_peak_if_radiative_eV": 1.04, "emission_width_at_300_K_eV": 0.65}}}, "DD-RSH-CAM": {"method": {"name": "DD-RSH-CAM supercell at one k-point, with the atoms relaxed from where r²SCAN left them after a search in PBEsol, and corrected for its size, with r²SCAN's changes of energy in a larger supercell of 175 atoms", "program": "Our DFT code, after the semilocal runs in VASP 6.6.1, with our own scripts for the search, the relaxations and the size correction", "known_error": "As it's run here, against 16 measured levels of s and p elements on a site (13 in Si or Ge), this method was 0.10 eV off on average, or 10% of the gap (42% at worst), and mostly too high, where guessing mid-gap is 31% off. That passed our mark. It gave no value for 2 more. The tests of the method as it's run here weren't blind: the calculation, and our rules for which values count, were refined after results on those cases had been seen, though nothing was fitted to them."}, "values": {"host_band_gap_eV": 4.49, "stable_charges": [2, 1, 0], "further_charges_may_be_stable": true, "transition_levels": [{"charges": "+2/+1", "above_valence_band_eV": 3.18, "below_conduction_band_eV": 1.31}, {"charges": "+1/0", "above_valence_band_eV": 3.36, "below_conduction_band_eV": 1.13}], "capture_of_a_carrier": {"charge_before": 1, "captures": "hole", "zero_phonon_line_eV": 3.18, "relaxation_energy_eV": 1.12, "mean_phonon_energy_meV": 66, "huang_rhys_factor": 17.0, "classical_barrier_to_nonradiative_capture_eV": 0.95, "emission_peak_if_radiative_eV": 2.06, "emission_width_at_300_K_eV": 0.69}}}}, "agreement": "The functionals r²SCAN, HSE06 and DD-RSH-CAM agree that this defect can turn positive (a donor level), and that it is stable at a charge of +2, +1 and 0. A level counts here however deep it is, and needn't dope the crystal. Further charges may be stable in each. Of the levels that can be compared, (+2/+1) differs most: r²SCAN, HSE06 and DD-RSH-CAM put it 63%, 67% and 71% of the way up their gaps, and differ by 8% of the gap. These results aren't independent: the hybrids start from r²SCAN's structures and spins, or from each other's, and try no other charge, and r²SCAN takes HSE06's band edges.", "formation_energy_from_the_elements_in_mid_gap": {"about": "The guest comes from its element at 0 K, and any atom that it replaces returns to its own, so no compound limits their chemical potentials. The Fermi level is in the middle of HSE06's gap, and each method has its own lowest charge there. The elements have r²SCAN's structures and magnetic orders in each method, but for weak moments and moves worth under 0.05 eV, and any change that r²SCAN found in a larger supercell is added in each. Unless it's noted otherwise, the r²SCAN and rev-vdW-DF2 values are VASP's, shifted by our DFT code's difference from it on single points in r²SCAN. The HSE06 value comes from the same code and supercells as its levels, with no dispersion forces. The rev-vdW-DF2 value comes from single points in VASP on r²SCAN's structures and spins, at each charge within 0.5 eV of the lowest in r²SCAN. HSE06's and rev-vdW-DF2's formation energies haven't been checked against measurements.", "r²SCAN": {"program": "VASP, shifted towards our DFT code", "charge": 2, "energy_eV": 1.24}, "HSE06": {"program": "our DFT code", "charge": 2, "energy_eV": 1.52, "by_charge_with_fermi_level_at_valence_band_top_eV": {"+2": -1.54, "+1": 0.51, "0": 2.75}}, "rev-vdW-DF2": {"program": "VASP, shifted towards our DFT code", "charge": 2, "energy_eV": 1.24}, "agreement": {"on_the_sign": "they agree", "spread_eV": 0.28, "spread_as_percent_of_the_mean_size": 21}}, "explaining_quantities": {"about": "These are for the first supercell, and the charges that came out stable, except those whose energy is only an estimate. Each functional relaxes from the last one's structure, and stops once it's predicted to gain under 8 meV more (16 in r²SCAN, after its first step), so distances may be a few hundredths of an Å off its own minimum, or still the last one's. One k-point can split bonds that should be equal, by as much as 6% for a soft centre in a narrow gap, and so a splitting of that size doesn't show a real distortion. A guest's move off its site may be false too. Orbitals are Kohn–Sham ones at the supercell's one k-point, which misses the band edges, and count from that functional's own valence-band top with no correction for the cell's charge, so they aren't transition levels. The nearest atoms needn't all be bonded.", "host_band_edges_on_r²SCAN's_structure_with_the_mean_potentials_aligned": {"r²SCAN": {"valence_band_top_eV": 0.0, "conduction_band_bottom_eV": 1.76}, "HSE06": {"valence_band_top_eV": -0.96, "conduction_band_bottom_eV": 2.07}}, "host_static_permittivity_in_r²SCAN_principal_values": [9.4, 9.4, 13.0], "r²SCAN": {"moments_and_shares": "within VASP's atomic spheres", "nearest_atoms_of_the_replaced_atom_Å": {"O": [1.97, 1.99, 1.99, 1.99]}, "by_charge": {"+2": {"nearest_atoms_Å": {"O": [2.05, 2.07, 2.07, 2.07, 2.36]}, "guest_off_its_site_Å": 0.02, "largest_move_of_a_host_atom_Å": 0.15, "the_cell's_moment_μB": 0, "highest_filled_orbital": {"eV": -0.32, "percent_on_the_guest": 0}, "lowest_empty_orbital": {"eV": 1.81, "percent_on_the_guest": 22}}, "+1": {"nearest_atoms_Å": {"O": [2.15, 2.18, 2.19, 2.2, 2.48]}, "guest_off_its_site_Å": 0.06, "largest_move_of_a_host_atom_Å": 0.24, "the_cell's_moment_μB": 1, "moment_on_the_guest_μB": 0.18, "highest_filled_orbital": {"eV": 1.1, "percent_on_the_guest": 26}, "lowest_empty_orbital": {"eV": 1.7, "percent_on_the_guest": 23}}, "0": {"nearest_atoms_Å": {"O": [2.25, 2.29, 2.32, 2.32, 2.56]}, "guest_off_its_site_Å": 0.14, "largest_move_of_a_host_atom_Å": 0.4, "the_cell's_moment_μB": 0, "highest_filled_orbital": {"eV": 1.15, "percent_on_the_guest": 22}, "lowest_empty_orbital": {"eV": 2.95, "percent_on_the_guest": 4}}}}, "HSE06": {"moments_and_shares": "Hirshfeld's and Voronoi's, in our DFT code", "nearest_atoms_of_the_replaced_atom_Å": {"O": [1.98, 2.0, 2.0, 2.0]}, "by_charge": {"+2": {"nearest_atoms_Å": {"O": [2.05, 2.06, 2.06, 2.06, 2.35]}, "guest_off_its_site_Å": 0.04, "largest_move_of_a_host_atom_Å": 0.14, "the_cell's_moment_μB": 0, "highest_filled_orbital": {"eV": -0.29, "percent_on_the_guest": 0}, "lowest_empty_orbital": {"eV": 3.19, "percent_on_the_guest": 20}}, "+1": {"nearest_atoms_Å": {"O": [2.15, 2.16, 2.17, 2.17, 2.47]}, "guest_off_its_site_Å": 0.04, "largest_move_of_a_host_atom_Å": 0.21, "the_cell's_moment_μB": 1, "moment_on_the_guest_μB": 0.25, "highest_filled_orbital": {"eV": 1.78, "percent_on_the_guest": 27}, "lowest_empty_orbital": {"eV": 3.08, "percent_on_the_guest": 22}}, "0": {"nearest_atoms_Å": {"O": [2.26, 2.27, 2.31, 2.31, 2.55]}, "guest_off_its_site_Å": 0.12, "largest_move_of_a_host_atom_Å": 0.37, "the_cell's_moment_μB": 0, "highest_filled_orbital": {"eV": 1.73, "percent_on_the_guest": 25}, "lowest_empty_orbital": {"eV": 4.26, "percent_on_the_guest": 3}}}}, "DD-RSH-CAM": {"moments_and_shares": "Hirshfeld's and Voronoi's, in our DFT code", "nearest_atoms_of_the_replaced_atom_Å": {"O": [1.99, 2.0, 2.0, 2.0]}, "by_charge": {"+2": {"nearest_atoms_Å": {"O": [2.04, 2.04, 2.05, 2.05, 2.35]}, "guest_off_its_site_Å": 0.03, "largest_move_of_a_host_atom_Å": 0.14, "the_cell's_moment_μB": 0, "highest_filled_orbital": {"eV": -0.2, "percent_on_the_guest": 0}, "lowest_empty_orbital": {"eV": 4.75, "percent_on_the_guest": 18}}, "+1": {"nearest_atoms_Å": {"O": [2.15, 2.15, 2.16, 2.16, 2.47]}, "guest_off_its_site_Å": 0.04, "largest_move_of_a_host_atom_Å": 0.2, "the_cell's_moment_μB": 1, "moment_on_the_guest_μB": 0.24, "highest_filled_orbital": {"eV": 2.33, "percent_on_the_guest": 30}, "lowest_empty_orbital": {"eV": 4.68, "percent_on_the_guest": 20}}, "0": {"nearest_atoms_Å": {"O": [2.26, 2.27, 2.29, 2.29, 2.55]}, "guest_off_its_site_Å": 0.12, "largest_move_of_a_host_atom_Å": 0.38, "the_cell's_moment_μB": 0, "highest_filled_orbital": {"eV": 2.28, "percent_on_the_guest": 28}, "lowest_empty_orbital": {"eV": 5.75, "percent_on_the_guest": 3}}}}}, "structure": {"host": {"relaxed_in": "r²SCAN", "relaxed_by": "our DFT code", "cell": {"a": 3.311, "c": 25.765}, "sites": [["Zn", "3a", 0, 0, 0], ["In", "3a", 0, 0, 0.2157], ["Ga", "3a", 0, 0, 0.4317], ["O", "3a", 0, 0, 0.0977], ["O", "3a", 0, 0, 0.3553], ["O", "3a", 0, 0, 0.5074], ["O", "3a", 0, 0, 0.9235]], "starting_structure": "a calculated one from the Materials Project"}, "defect_in_r²SCAN": {"supercell_vectors_Å": [[-4.966, -8.601, 0.0], [4.966, -8.601, 0.0], [-1.655, -4.779, 8.588]], "the_16_nearest_atoms_from_the_guest_by_charge_Å": {"+2": [["O", 0.0, 0.0, -2.05], ["O", 1.73, -1.0, 0.54], ["O", -0.01, 2.0, 0.53], ["O", -1.74, -1.0, 0.53], ["O", 0.0, 0.0, 2.36], ["Ga", -0.02, 1.96, 2.58], ["Ga", -1.7, -0.97, 2.59], ["Ga", 1.69, -0.98, 2.61], ["Zn", 1.71, 2.92, -0.03], ["Zn", 1.67, -2.95, -0.04], ["Zn", 3.39, 0.02, -0.04], ["Zn", -1.68, -2.95, -0.03], ["Zn", -3.41, 0.02, -0.05], ["Zn", -1.73, 2.94, -0.05], ["In", 0.0, 1.95, -3.13], ["In", -1.69, -0.97, -3.13]], "+1": [["O", 0.0, 0.01, -2.15], ["O", 1.8, -1.03, 0.66], ["O", -1.81, -1.04, 0.67], ["O", 0.01, 2.09, 0.67], ["O", 0.0, 0.0, 2.48], ["Ga", -1.69, -0.96, 2.64], ["Ga", -0.01, 1.95, 2.64], ["Ga", 1.69, -0.97, 2.66], ["Zn", -1.67, -2.92, 0.03], ["Zn", 1.68, -2.93, 0.03], ["Zn", 1.7, 2.91, 0.03], ["Zn", -3.38, 0.02, 0.02], ["Zn", 3.38, 0.02, 0.03], ["Zn", -1.7, 2.92, 0.03], ["In", 1.69, -0.97, -3.09], ["In", -1.68, -0.97, -3.1]], "0": [["O", 0.06, -0.04, -2.25], ["O", 1.88, -1.09, 0.73], ["O", -1.84, -1.17, 0.79], ["O", 0.09, 2.18, 0.79], ["O", 0.06, -0.03, 2.56], ["Zn", -3.3, -0.05, 0.07], ["Zn", -1.62, 2.88, 0.08], ["Ga", -1.63, -1.01, 2.69], ["Ga", 0.06, 1.92, 2.69], ["Zn", 1.76, 2.86, 0.06], ["Ga", 1.74, -1.01, 2.68], ["Zn", -1.59, -2.96, 0.06], ["Zn", 3.42, -0.04, 0.1], ["Zn", 1.74, -2.94, 0.1], ["In", 1.76, -1.02, -3.01], ["In", 0.07, 1.88, -3.12]]}}}, "notes": {"on all the methods": ["Charges from +2 to 0 were calculated, in a supercell of 63 atoms whose images lie 9.9 Å apart. There, at one mean-value k-point, away from Γ, VASP relaxed 24 defect structures with PBEsol, and then, with r²SCAN, the best at each charge that the defect held. A relaxation stops, often at its first step in the second functional, once it is predicted to gain under 4 meV more in the first or 8 meV in the second (16 after its first step), and that gain is counted. One that runs out of steps may have up to 50 meV left. The size correction (after Kumagai and Oba) uses a static permittivity of 9.4 to 13.0 by axis. Of the structures in PBEsol, 12 began from random distortions, at charges of +2, +1 and 0. Where PBEsol left other forms near the best there, the lowest few were relaxed in r²SCAN too. That stage found no clearly lower state that is counted.", "Spin–orbit coupling is left out, and could move a level in the 6p shell of Pb by half an eV or more, though hardly one in its 6s shell. No run was made at a negative charge, since the search stops where PBEsol shows no level of the defect's own for more electrons, so such a state isn't ruled out.", "Only the nearest neighbours are listed, so longer bonds may be left out.", "Every value leaves out spin–orbit coupling, which in r²SCAN narrows the host's gap by 0.02 eV (1%).", "The host was relaxed with its symmetry kept. On a coarser k-mesh that both codes took, VASP's gap with the supercell's PAW files differs from our DFT code's in HSE06 by −0.051 eV (−1.7%), and in DD-RSH-CAM by −0.065 eV (−1.5%). The conduction-band bottom is set by our DFT code's gap, so depths below it from VASP's cells would change by as much against VASP's own.", "DD-RSH-CAM's share of exact exchange comes from the electronic permittivity in r²SCAN, and wasn't made self-consistent. Fitted to the screening in the random-phase approximation on r²SCAN's bands, its inverse range is 1.45 Å⁻¹.", "The search can still miss a lower structure. In 91 settled defects of a random sample, twelve further random starting structures at each charge that they held lowered the least energy at some Fermi level by over 0.1 eV in 11, in r²SCAN's first supercell. The median of those falls was 0.4 eV (17% of the gap), and the largest 1.9 eV. Counting unstable charges too, 27 of 424 states fell by over 0.1 eV. This record's values include no such further random structures.", "To scale any error here, 0.1 eV is 3.3% of this crystal's gap in HSE06. The tests and other runs of ours that the methods' notes cite mostly used earlier builds of the programs."], "on r²SCAN": ["Aligned by the mean electrostatic potential, HSE06's valence-band top lies 0.96 eV below r²SCAN's, and its conduction-band bottom 0.32 eV above r²SCAN's, whose gap is 1.76 eV with the supercell's settings. Unless it is said below, a deep level stays put while those edges move, so its depth changes by that edge's shift.", "With r²SCAN, VASP also relaxed the states that are stable or nearly so in a larger supercell, of 175 atoms whose images lie 12.8 Å apart, and corrected them likewise. That changed their energies by −0.07 eV at +2, −0.07 eV at +1 and −0.11 eV at 0. The results include those changes, while the structures and the relaxation that follows a capture are the first cell's. Any other charge takes the change of the nearest one that was repeated. Counting from the valence-band top, the first cell alone gave (+2/+1) at 1.90 eV; (+1/0) at 2.24 eV.", "At a charge of +2, it has 5 O at 2.05 to 2.36 Å, where Zn had 5 O at 1.97 to 2.52 Å. At a charge of +1, with one unpaired electron and 83% of the atoms' spin on one Pb and four O, it has 5 O at 2.15 to 2.48 Å, where Zn had 5 O at 1.97 to 2.52 Å. At a charge of 0, it has 5 O at 2.25 to 2.56 Å, where Zn had 5 O at 1.97 to 2.52 Å.", "These energies put the crystal 22 meV per atom above its competing phases of other formulas, which is within the functional's error, so it is taken as level with them, which narrows the chemical potentials' range or fixes them.", "At a charge of +1 the defect can capture a hole from the valence-band top, which frees 1.91 eV. The atoms then move, by 1.7 amu^½ Å in mass-weighted distance, and give 0.84 eV to phonons, so the emission peaks at 1.07 eV. Of that relaxation, 0.29 eV is the correction for the cell's size, mostly for the ions' polarisation beyond it. The motion and its forces are only those within the cell. By the forces that set off that motion, the phonons' mean energy is 59 meV, and so the Huang–Rhys factor is 14. That makes the band 0.53 eV wide at half its height in the cold, and 0.58 eV at 300 K. The two states' parabolas cross 0.34 eV up, which is the classical barrier to capture without light. Any error in HSE06's gap passes into these energies. Stiff modes rule the phonons' mean energy, so the Huang–Rhys factor is a lower bound. The hole is taken from its band's edge, though by this method it first traps itself in this crystal, by perhaps 0.25 eV, which would lower the zero-phonon line by as much. In our tests of an earlier version of this method in GaN, emission peaks were 0.15 to 0.9 eV too low, or 4 to 26% of its gap.", "O₂ is taken as no richer than at 1000 K and 1 bar, and all else is at 0 K. With the Fermi level less than 1.29 eV above the valence-band top its energy is below zero, so it would form until it had pushed the Fermi level back.", "HSE06 often makes so wide a gap too narrow, by a few tenths of an eV or, in the widest, by over 2 eV, so levels may lie further from one edge or both than is given, and one just inside the true gap may be missed. The edges' error also passes into the formation energies of charged states, and of those with a shallow or localised carrier.", "The chemical potentials rest on energies at 0 K in r²SCAN, by our DFT code, of the elements, the host and any competing phases, each relaxed within its symmetry and searched for lower magnetic states in small cells. Those phases were picked from lists of known and predicted crystals by earlier calculations and learned potentials' estimates, so one may have been missed. Unmeasured cells that seem to be only the host with a little of the guest weren't counted.", "The formation energy depends only on the difference between the two chemical potentials, and other pairs may give the same."], "on HSE06": ["Our DFT code then relaxed the perfect cell and three of the defect's structures in HSE06, on the same lattice. The perfect cell's atoms moved by up to 0.01 Å, which gained 0.02 eV, and the defect's structures were given the same moves beforehand. The valence-band top and the gap of 3.06 eV are HSE06's by our DFT code for the crystal's own cell, whose atoms were relaxed likewise, but on a k-mesh and with its symmetry kept. That widened the gap by 0.03 eV.", "At each structure's end our DFT code searched for a lower electronic state, with the net spin free. The atoms were held in that search, so it can miss a state that is lower only once they have moved. For the states that count it found none more than 0.03 eV lower.", "With r²SCAN, VASP also relaxed the states that are stable or nearly so in a larger supercell, of 175 atoms whose images lie 12.8 Å apart, and corrected them likewise. That changed their energies by −0.07 eV at +2, −0.07 eV at +1 and −0.11 eV at 0. HSE06 wasn't run in that cell, and its energies at those charges are given the same changes. Any other charge takes the change of the nearest one that was repeated.", "As the Fermi level rises through the gap, the defect's charge goes from +2 to +1, then 0. (+2/+1) lies 2.05 eV above the valence-band top and 1.00 eV below the conduction-band bottom. (+1/0) lies 2.23 eV above the valence-band top and 0.83 eV below the conduction-band bottom. No negative state was found to be stable in the gap.", "Counting from the valence-band top, the study from r²SCAN's energies, in HSE06's gap of 3.03 eV on r²SCAN's structure, has (+2/+1) at 1.91 eV; (+1/0) at 2.20 eV.", "At a charge of +2, it has 5 O at 2.05 to 2.35 Å, where Zn had 5 O at 1.98 to 2.52 Å. At a charge of +1, with one unpaired electron and 81% of the atoms' spin on one Pb and four O, it has 5 O at 2.15 to 2.47 Å, where Zn had 5 O at 1.98 to 2.52 Å. At a charge of 0, it has 5 O at 2.26 to 2.55 Å, where Zn had 5 O at 1.98 to 2.52 Å.", "The defect's own relaxation in HSE06 gained 0.03 eV at +2, 0.03 eV at +1 and 0.03 eV at 0.", "At a charge of +1 the defect can capture a hole from the valence-band top, which frees 2.05 eV. The atoms then move, by 1.7 amu^½ Å in mass-weighted distance, and give 1.02 eV to phonons, so the emission peaks at 1.04 eV. Of that relaxation, 0.34 eV is the correction for the cell's size, mostly for the ions' polarisation beyond it. The motion and its forces are only those within the cell. By the forces that set off that motion, the phonons' mean energy is 63 meV, and so the Huang–Rhys factor is 16. That makes the band 0.60 eV wide at half its height in the cold, and 0.65 eV at 300 K. The two states' parabolas cross 0.27 eV up, which is the classical barrier to capture without light. Any error in HSE06's gap passes into these energies. Stiff modes rule the phonons' mean energy, so the Huang–Rhys factor is a lower bound. This hybrid's light, as it's calculated here, wasn't checked against measurement.", "The charge +1 is stable by only 0.09 eV, which is within this method's error, so it may not be stable at all. HSE06 often makes so wide a gap too narrow, by a few tenths of an eV or, in the widest, by over 2 eV, so levels may lie further from one edge or both than is given, and one just inside the true gap may be missed."], "on DD-RSH-CAM": ["Our DFT code then relaxed the perfect cell and three of the defect's structures in DD-RSH-CAM, on the same lattice. The perfect cell's atoms moved by up to 0.02 Å, which gained 0.06 eV, and the defect's structures were given the same moves beforehand. The valence-band top and the gap of 4.49 eV are DD-RSH-CAM's by our DFT code for the crystal's own cell, whose atoms were relaxed likewise, but on a k-mesh and with its symmetry kept. That widened the gap by 0.06 eV. DD-RSH-CAM's share of exact exchange falls from 100% at short range to 24% at long range, which is the inverse of the crystal's electronic permittivity, and is half way between at 0.3 Å.", "At each structure's end our DFT code searched for a lower electronic state, with the net spin free. The atoms were held in that search, so it can miss a state that is lower only once they have moved. For the states that count it found none more than 0.03 eV lower.", "With r²SCAN, VASP also relaxed the states that are stable or nearly so in a larger supercell, of 175 atoms whose images lie 12.8 Å apart, and corrected them likewise. That changed their energies by −0.07 eV at +2, −0.07 eV at +1 and −0.11 eV at 0. DD-RSH-CAM wasn't run in that cell, and its energies at those charges are given the same changes. Any other charge takes the change of the nearest one that was repeated.", "As the Fermi level rises through the gap, the defect's charge goes from +2 to +1, then 0. (+2/+1) lies 3.18 eV above the valence-band top and 1.31 eV below the conduction-band bottom. (+1/0) lies 3.36 eV above the valence-band top and 1.13 eV below the conduction-band bottom. No negative state was found to be stable in the gap.", "Counting from the valence-band top, the study from r²SCAN's energies, in HSE06's gap of 3.0 eV, has (+2/+1) at 1.91 eV; (+1/0) at 2.20 eV. That puts (+2/+1) 1.12 eV and (+1/0) 0.83 eV below HSE06's conduction-band bottom.", "At a charge of +2, it has 5 O at 2.04 to 2.35 Å, where Zn had 5 O at 1.99 to 2.52 Å. At a charge of +1, with one unpaired electron and 84% of the atoms' spin on one Pb and four O, it has 5 O at 2.15 to 2.47 Å, where Zn had 5 O at 1.99 to 2.52 Å. At a charge of 0, it has 5 O at 2.26 to 2.55 Å, where Zn had 5 O at 1.99 to 2.52 Å.", "The defect's own relaxation in DD-RSH-CAM gained 0.06 eV at +2, 0.04 eV at +1 and 0.04 eV at 0.", "At a charge of +1 the defect can capture a hole from the valence-band top, which frees 3.18 eV. The atoms then move, by 1.8 amu^½ Å in mass-weighted distance, and give 1.12 eV to phonons, so the emission peaks at 2.06 eV. Of that relaxation, 0.36 eV is the correction for the cell's size, mostly for the ions' polarisation beyond it. The motion and its forces are only those within the cell. By the forces that set off that motion, the phonons' mean energy is 66 meV, and so the Huang–Rhys factor is 17. That makes the band 0.64 eV wide at half its height in the cold, and 0.69 eV at 300 K. The two states' parabolas cross 0.95 eV up, which is the classical barrier to capture without light. Any error in DD-RSH-CAM's gap passes into these energies. Stiff modes rule the phonons' mean energy, so the Huang–Rhys factor is a lower bound. This hybrid's light, as it's calculated here, wasn't checked against measurement.", "The charge +1 is stable by only 0.09 eV, which is within this method's error, so it may not be stable at all. In our tests on oxides of Zn, Cd or main-group metals, DD-RSH-CAM's gap was usually wider than the measured one, in nine of them by 0.7 eV on average. So this gap may be too wide, and levels may lie nearer one edge or both than is given."]}, "run_times": ["HSE06 single point, with a search for lower states, in our DFT code (63 atoms): 171 s on 8 vCPUs (AMD EPYC).", "HSE06 relaxation, with a search for lower states, in our DFT code (63 atoms): 124 s on 8 vCPUs (AMD EPYC).", "HSE06 band edges of the host in our DFT code (7 atoms): 11 s on 16 vCPUs (AMD EPYC).", "HSE06 relaxation of the host's own cell in our DFT code (7 atoms): 36 s on 8 vCPUs (AMD EPYC).", "HSE06 band edges of the host in our DFT code (7 atoms): 19 s on 8 vCPUs (AMD EPYC).", "HSE06 relaxation, with a search for lower states, in our DFT code, 3 runs (63 atoms): 14 to 32 s each on one H200.", "DD-RSH-CAM single point, with a search for lower states, in our DFT code (63 atoms): 296 s on 8 vCPUs (AMD EPYC).", "DD-RSH-CAM relaxation, with a search for lower states, in our DFT code (63 atoms): 214 s on 8 vCPUs (AMD EPYC).", "DD-RSH-CAM band edges of the host in our DFT code (7 atoms): 19 s on 16 vCPUs (AMD EPYC).", "DD-RSH-CAM relaxation of the host's own cell in our DFT code (7 atoms): 60 s on 8 vCPUs (AMD EPYC).", "DD-RSH-CAM band edges of the host in our DFT code (7 atoms): 63 s on 8 vCPUs (Intel Xeon).", "DD-RSH-CAM relaxation, with a search for lower states, in our DFT code, 3 runs (63 atoms): 23 to 31 s each on one H200.", "HSE06 single point, with a search for lower states, in our DFT code (63 atoms): 16 s on one H200.", "DD-RSH-CAM single point, with a search for lower states, in our DFT code (63 atoms): 14 s on one H200.", "HSE06 single point of a reference in our DFT code, 2 runs (1 to 2 atoms): 18 to 28 s each on 8 vCPUs (AMD EPYC).", "r²SCAN single point, with a search for lower states, in our DFT code, 4 runs (63 atoms): 30 to 89 s each on 8 vCPUs (AMD EPYC).", "r²SCAN single point of a reference in our DFT code, 2 runs (1 to 2 atoms): 4 to 6 s each on 8 vCPUs (AMD EPYC).", "G₀W₀ of the host in our DFT code (7 atoms): 39 s on 16 vCPUs (AMD EPYC).", "G₀W₀ of a doped supercell in our DFT code, 2 runs (63 atoms): 38 to 79 s each on 16 vCPUs (AMD EPYC)."]}